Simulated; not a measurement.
{"property": "migration barrier of a dopant or an impurity", "host": "La2O3", "host_structure": "hexagonal", "guest": "Ni", "defect": "interstitial Ni", "charge": 2, "unpaired_electrons": 2, "choice_of_charge": "A rough first look in r²SCAN tried the charges +2, +1 and 0. This one was taken as the lowest of those over part of the gap. It needn't be the stable one at a given Fermi level.", "definition": "The highest point of the lowest path that was found on which the guest can travel without end in at least one direction, counted from the defect's lowest form (a form is a relaxed local minimum), at a fixed charge and spin. As for diffusion in equilibrium, the path needn't pass through that form, though a guest that starts there has to get out of it first. The guest may take a host atom's site while that atom stays beside it (within 3.3 Å for the lowest form, unless the path has a lower one, and about 4.7 Å on the way, or 0.3 Å more in the larger cell). It leaves out the energy to form the defect, and any trapping at others.", "method": "Plane-wave PAW DFT in our DFT code, on the host's r²SCAN lattice, with the supercell fixed and all atoms free. Forms were relaxed from many starts and joined by climbing-image elastic bands, in r²SCAN at 420 eV, in 90 sites with one mean-value k-point. The search then went on from its low forms and hops in 240 sites with the Γ point. In all it took 239 relaxations and 153 bands in r²SCAN. r²SCAN's barrier is from single points on the deciding structures, at 520 eV with one mean-value k-point. HSE06's adds to each of those the change from r²SCAN to HSE06 in the 90-site cell, where both relaxed the forms and the bands. HSE06 had no search of its own. The number of unpaired electrons was held, and a path on which it changes could be lower. A charged cell has a uniform background, and no correction, which would nearly cancel in a barrier. There is no zero-point, thermal, spin–orbit or added dispersion term.", "known_errors": "Against measured barriers of interstitials, r²SCAN missed 13 in covalent semiconductors, mostly silicon, by 0.11 eV on average (at worst 0.75 too low); 5 of H, Li and He in TiO₂, SnO₂ and In₂O₃ by 0.42 eV on average (at worst 1.15 too low); and 10 loosely measured ones, most in nitrides, by 0.43 eV on average (at worst 1.15 too low). HSE06 did about as well. None was of a halogen or in HfO₂, ZrO₂ or Al₂O₃, and a measured barrier can include trapping or be along a harder direction. The search can miss a lower form or path. A second one, with other random starts and twice the effort, moved 3 of 97 barriers by over 0.1 eV. VASP, on the same structures, came within 0.02 eV of 18 r²SCAN barriers of closed-shell defects in hosts with a gap, on average, and 0.11 at worst.", "doubts": ["Some of these results are doubtful; see the notes after them."], "migration_barrier_eV": {"r2SCAN": 1.07, "HSE06": 0.85}, "r2SCAN_barrier_is_for_travel": "within the (0 0 1) plane", "directions": {"about": "These are r²SCAN's as relaxed, and those by extent count from form A. Directions and planes are in the conventional cell, and stand for their equivalents, which together may span more dimensions than one path does. All but the lowest had a lighter search, and so are upper bounds.", "r2SCAN_barriers_by_extent_of_travel_eV": {"within the (0 0 1) plane": 1.07, "in all three dimensions": 2.01}}, "path": {"about": "Structures and energies here are r²SCAN's as relaxed, before the final single points, and energies count from form A. A letter stands for all of a form's copies by symmetry, and a hop may be taken either way. Up to five of the lowest forms are listed, with those on the path. Other atoms than those named may lie well off their sites.", "forms": {"A": {"r2SCAN_energy_eV": 0.0, "is": "Ni between the sites. Nearest to the guest are 6 O at 2.20 to 2.22 Å."}, "B": {"r2SCAN_energy_eV": 0.67, "is": "Ni between the sites. Nearest to the guest are 4 O at 1.97 to 2.00 Å."}, "C": {"r2SCAN_energy_eV": 0.72, "is": "Ni 0.8 Å from a site of O, with a displaced O atom 1.9 Å from it. Nearest to the guest are 4 O at 1.85 to 1.97 Å."}, "D": {"r2SCAN_energy_eV": 0.87, "is": "Ni between the sites. Nearest to the guest are 3 O at 1.81 to 1.82 Å."}, "E": {"r2SCAN_energy_eV": 1.31, "is": "Ni between the sites. Nearest to the guest are 4 O at 1.86 to 2.04 Å."}}, "hops": [{"hop": 1, "between": ["A", "C"], "largest_moves": "Ni by 2.3 Å and O by 1.1 Å", "r2SCAN_energies_along_it_eV": [0.0, 0.07, 0.24, 0.43, 0.67, 0.92, 1.07, 0.72], "is_the_highest": true, "its_moments_or_occupations_change_on_the_way": true}], "a_sequence_of_hops_that_repeats": [1, 1], "at_the_highest_saddle": "Nearest to the guest are 3 O at 1.83 to 1.89 Å."}, "other_spins_with_energies_over_this_lowest_form": [{"unpaired_electrons": 0, "is_a_closed_shell": true, "lowest_form_eV": {"r2SCAN": 0.1, "HSE06": 0.31}, "top_of_its_path_eV": {"r2SCAN": 2.04, "HSE06": 1.94}}], "r2SCAN_as_relaxed_by_sites_in_the_supercell_eV": {"90": 0.99, "240": 1.07}, "structures": {"about": "The cells are the host's r²SCAN ones. The atoms are those within 4.5 Å of the guest, in Å from it, as r²SCAN relaxed them. The saddle needn't lie beside the lowest form.", "space_group": "P-3m1 (164)", "conventional_cell_ang": [[3.936, 0.0, 0.0], [-1.968, 3.408, 0.0], [0.0, 0.0, 6.124]], "supercell_ang": [[15.743, 0.0, 0.0], [-7.872, 13.634, 0.0], [0.0, 0.0, 18.372]], "lowest_form": ["Ni 0.00 0.00 0.00", "O 0.00 2.01 0.90", "O 1.75 1.00 -0.89", "O -1.75 1.00 -0.90", "O -1.74 -1.01 0.90", "O 0.00 -2.03 -0.90", "O 1.75 -1.02 0.90", "La 0.00 2.37 -1.73", "La -2.06 1.18 1.73", "La 2.06 1.18 1.73", "La -2.05 -1.19 -1.73", "La 2.06 -1.19 -1.73", "La 0.00 -2.38 1.73", "O 0.00 -0.01 3.28", "O 0.00 -0.01 -3.28"], "highest_saddle": ["Ni 0.00 0.00 0.00", "O 0.20 -0.11 1.82", "O -1.38 -1.04 -0.77", "O 0.22 1.72 -0.77", "O 1.88 -1.08 -0.88", "La 0.32 -0.18 -2.57", "La -1.91 -1.36 1.75", "La 0.23 2.34 1.75", "La 2.31 -1.33 1.62", "O -1.75 1.02 -3.17", "O -3.69 -0.18 0.84", "O -1.69 3.29 0.84", "O -2.03 1.17 3.11", "La -3.63 -0.13 -1.58", "La -1.70 3.21 -1.58", "O -1.78 -3.49 0.84", "O 2.14 3.29 0.83", "O 0.22 -2.48 -3.17", "O 2.26 1.05 -3.17", "O 0.22 -2.69 3.09", "O 2.44 1.16 3.09", "La -1.71 -3.48 -1.58", "La 2.17 3.23 -1.58", "O 2.21 -3.50 0.82", "O 4.14 -0.16 0.82", "O -3.68 2.13 -0.94", "La 2.16 -3.48 -1.60", "La 4.09 -0.12 -1.60", "La 0.22 -0.13 4.46"]}, "notes_on_the_results": {"doubts": ["The lowest form's or the saddle's largest moves, in the smaller cell and then in HSE06, add up to over 0.8 Å, so HSE06's value is less sure."]}, "warnings_in_any_run_including_those_set_aside": {"cutoff_below_recommended": "The cutoff of 420 eV is below the recommended 500 eV.", "changed_orbitals": "An atom's p, d or f electrons moved to other orbitals or atoms between two SCF runs.", "changed_spin": "The magnetic moment of an atom or the cell changed by 0.4 Bohr magnetons between two SCF runs.", "lost_moment": "An atom or the cell lost its initial magnetic moment.", "neb_electronic_states": "The barrier may be based on energies from two different electronic states.", "barrier_in_doubt": "Irregular forces or failed SCFs left it unclear whether the highest-energy image is a first-order saddle point.", "band_order_not_read": "Two electronic states cross at the path's highest point.", "neb_end_point": "The last end point has a residual force of 0.624 eV/Å, so the barrier from this end point is underestimated."}, "run_times": ["a first look at one charge, with several r²SCAN relaxations side by side, in our DFT code (91 atoms): 549 s on 16 vCPUs (AMD EPYC).", "a stretch of the search, which is many r²SCAN relaxations and elastic bands, in our DFT code, 14 runs (91 to 241 atoms): 591 to 9,676 s each on 16 vCPUs (AMD EPYC).", "a stretch of the search, which is many r²SCAN relaxations and elastic bands, in our DFT code, 5 runs (91 to 241 atoms): 2,995 to 9,217 s each on 32 vCPUs (AMD EPYC).", "r²SCAN single point, in our DFT code, 6 runs (91 atoms): 19 to 60 s each on 16 vCPUs (AMD EPYC).", "r²SCAN single point, at the higher cutoff and on the finer mesh, in our DFT code, 4 runs (241 atoms): 169 to 397 s each on 16 vCPUs (AMD EPYC).", "relaxations in r²SCAN and then in HSE06, in our DFT code, 2 runs (91 atoms): 120 to 266 s each on 16 vCPUs (AMD EPYC).", "elastic bands in r²SCAN and then in HSE06, with their ends' relaxations, in our DFT code, 2 runs (91 atoms): 1,882 to 4,350 s each on 16 vCPUs (AMD EPYC).", "elastic bands in r²SCAN and then in HSE06, with their ends' relaxations, in our DFT code (91 atoms): 2,227 s on 32 vCPUs (AMD EPYC).", "HSE06 single point, in our DFT code, 2 runs (91 atoms): 183 to 220 s each on 16 vCPUs (AMD EPYC).", "r²SCAN single points that test a closed shell against spin-polarised states, in our DFT code (241 atoms): 676 s on 16 vCPUs (AMD EPYC).", "r²SCAN and HSE06 single points that test a closed shell against spin-polarised states, in our DFT code, 2 runs (91 atoms): 774 to 780 s each on 16 vCPUs (AMD EPYC)."]}